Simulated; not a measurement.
{"formula": "C9H12O3S", "space_group": "P2_1", "property": "relaxed structure and formation energy", "method": {"name": "r²SCAN+rVV10", "program": "dft", "known_error": "On molecular and organic crystals with hydrogen in our tests, none with a Hubbard U, it put 14 formation energies 0.1 eV per atom below their measured enthalpies, and made volumes 5% too small, on average. Its competing phases and elements may have used any of our builds. Put on one zero, their energies agreed within 0.13 meV per atom in nine of ten, but about one magnetic run in fifty ended in another state."}, "notes": ["The hull is built from a list of measured and predicted phases of these elements, in the same method. Most of those were relaxed by a learned potential and then loosely by DFT, which in a few left the potential's cell as it was.", "The formation energy leaves out zero-point energy, which matters with so much hydrogen.", "The cohesive energy is relative to free atoms, and not to free molecules.", "An organic compound can lie far above the hull and still keep, since its bonds change only over high barriers.", "The groups are judged by their atoms' distances, and leave out bonds to metals.", "A label such as C1 counts that element's sites, in the structure's order.", "The formation energy is relative to graphite, H₂ molecules, O₂ molecules and orthorhombic S₈.", "Our list of phases has no other structure of this formula, so none was compared.", "In a crystal of molecules, the gap in r²SCAN+rVV10 was typically 35 to 45% narrower than by G₀W₀ in our tests."], "values": {"formation_energy_eV_per_atom": -0.291, "energy_above_hull_meV_per_atom": 171, "cohesive_energy_eV_per_atom": 4.65, "band_gap_eV": 3.86, "gap_is_direct": false, "least_direct_gap_eV": 3.94, "density_g_per_cm3": 1.45, "volume_Å3_per_atom": 9.16, "magnetic_order": "none", "covalent_groups_of_non_metals_per_formula_unit": {"C9H12O3S": 1}, "dimensions_of_bonding": 0, "is_polar": true, "nearest_neighbours_Å": {"H–O": 0.98, "C–H": 1.08, "C–O": 1.22, "C–C": 1.37, "C–S": 1.72}, "neighbours": {"C1": "1 H at 1.10 Å, 1 O at 1.41 Å and 2 C at 1.50 and 1.53 Å", "C2 and C3": "1 H at 1.08 Å and 2 C at 1.37 to 1.42 Å (C–C–C 113°)", "C4 and C6": "2 C at 1.37 to 1.50 Å (128° apart) and 1 S at 1.72 to 1.73 Å", "C5": "2 O at 1.22 and 1.32 Å (123° apart) and 1 C at 1.53 Å", "C7 and C9": "3 H at 1.09 Å and 1 C at 1.49 to 1.50 Å", "C8": "2 H at 1.09 Å (109° apart), 1 O at 1.46 Å and 1 C at 1.50 Å (O–C–C 107°)", "H1, H2, H3, H5, H6, H7, H8, H9, H10, H11 and H12": "1 C at 1.08 to 1.10 Å", "H4": "1 O at 0.98 Å, facing 1 O at 1.76 Å (O–H···O 163°)", "O1": "1 H at 0.98 Å and 1 C at 1.41 Å", "O2": "1 C at 1.22 Å", "O3": "2 C at 1.32 and 1.46 Å (116° apart)", "S": "2 C at 1.72 and 1.73 Å (93° apart)"}, "lowest_mixture_of_other_formulas": [{"formula": "H2O", "space_group": "R-3", "share_of_atoms": 0.36, "formation_energy_eV_per_atom": -1.067, "structure_is_from": "the Materials Project"}, {"formula": "CH4", "space_group": "I-43m", "share_of_atoms": 0.3, "formation_energy_eV_per_atom": -0.258, "structure_is_from": "the Materials Project"}, {"formula": "C", "share_of_atoms": 0.3}, {"formula": "S", "share_of_atoms": 0.04}], "energy_above_that_mixture_meV_per_atom": 171}, "structure": {"cell": {"a": 7.532, "b": 5.346, "c": 11.375, "beta": 91.19}, "sites": [["C", "2a", 0.0237, -0.006, 0.1464], ["C", "2a", 0.0309, 0.122, 0.7144], ["C", "2a", 0.0504, 0.5, 0.3833], ["C", "2a", 0.0569, 0.8342, 0.2527], ["C", "2a", 0.174, 0.4867, 0.8861], ["C", "2a", 0.2005, 0.6182, 0.4248], ["C", "2a", 0.3175, 0.5441, 0.526], ["C", "2a", 0.4519, 0.6882, 0.8722], ["C", "2a", 0.4711, 0.4051, 0.1936], ["H", "2a", 0.0023, 0.329, 0.4224], ["H", "2a", 0.0582, 0.1892, 0.1655], ["H", "2a", 0.1477, 0.0521, 0.7606], ["H", "2a", 0.1509, 0.0481, 0.003], ["H", "2a", 0.2824, 0.3559, 0.5546], ["H", "2a", 0.3025, 0.6685, 0.6016], ["H", "2a", 0.3329, 0.4327, 0.1658], ["H", "2a", 0.4577, 0.546, 0.5031], ["H", "2a", 0.4564, 0.717, 0.967], ["H", "2a", 0.4572, 0.0773, 0.8255], ["H", "2a", 0.475, 0.3727, 0.2883], ["H", "2a", 0.4823, 0.0117, 0.1475], ["O", "2a", 0.124, 0.9025, 0.0519], ["O", "2a", 0.2417, 0.3287, 0.9496], ["O", "2a", 0.2648, 0.6686, 0.8363], ["S", "2a", 0.24, 0.8836, 0.3435]], "relaxed_in": "r²SCAN+rVV10", "before_relaxation": {"source": "a measured one from the Crystallography Open Database", "space_group": "P2_1", "cell": {"a": 7.629, "b": 5.445, "c": 11.555, "beta": 91.84}, "sites": [["C", "2a", 0.0227, 0, 0.1471], ["C", "2a", 0.0315, 0.1306, 0.7179], ["C", "2a", 0.0476, 0.5094, 0.3801], ["C", "2a", 0.0562, 0.8376, 0.2511], ["C", "2a", 0.1731, 0.4922, 0.8861], ["C", "2a", 0.1947, 0.6244, 0.4223], ["C", "2a", 0.3109, 0.5502, 0.5236], ["C", "2a", 0.449, 0.6843, 0.869], ["C", "2a", 0.4767, 0.4011, 0.194], ["H", "2a", 0.002, 0.3684, 0.4124], ["H", "2a", 0.057, 0.1674, 0.1667], ["H", "2a", 0.1348, 0.0724, 0.7546], ["H", "2a", 0.137, 0.0204, 0.017], ["H", "2a", 0.279, 0.3814, 0.551], ["H", "2a", 0.308, 0.6614, 0.5869], ["H", "2a", 0.352, 0.4204, 0.1711], ["H", "2a", 0.434, 0.5504, 0.5056], ["H", "2a", 0.452, 0.7124, 0.953], ["H", "2a", 0.467, 0.0454, 0.8264], ["H", "2a", 0.4895, 0.3764, 0.277], ["H", "2a", 0.497, 0.0304, 0.1512], ["O", "2a", 0.1226, 0.912, 0.0543], ["O", "2a", 0.2397, 0.3385, 0.9497], ["O", "2a", 0.262, 0.67, 0.836], ["S", "2a", 0.2364, 0.8858, 0.3427]]}}, "measured": ["Measured at 100 K: a = 7.629 Å, b = 5.445 Å, c = 11.555 Å and β = 91.84° (Majer et al., Organic letters, 2009; COD 1504196). The relaxed volume is 4.5% smaller. In the measured cell, the relaxed fractional coordinates put every atom but H within 0.07 Å of its measured place, and every H within 0.27 Å. A measured place of H is often rough, above all where it was found with X-rays, which hardly see H and put it too near the atom that it is bonded to."], "notes_on_the_results": {"notes": ["DFT reaches this structure both by itself and after a learned potential has taken the relaxation's first steps. No distortion of lower symmetry was looked for, except any that an order of spins or orbitals brings, so the crystal may be unstable against one.", "The strongest bonds, judged by their lengths, form separate C₉H₁₂O₃S groups, and the shortest contact between those is H–O at 1.76 Å. Between atoms other than H it is O–O at 2.72 Å.", "No moments survive from a start with parallel spins.", "The band gap is indirect, from a point near k = (0, 0.33, 0) to the zone-boundary point k = (0.5, 0, 0). The least direct gap lies at the zone-boundary point k = (0.5, 0, 0). Here k is in the reciprocal axes of the conventional cell."]}, "run_times": {"relaxation_and_ground_state": ["The learned potential PET-MAD, first guess at the structure, which DFT may not use (50 atoms): 33 s on 4 vCPUs (AMD EPYC).", "r²SCAN+rVV10 single point, 2 runs (50 atoms, spin-polarised): 12 s (16 k-points) and 16 s (24 k-points) on 16 vCPUs (AMD EPYC).", "r²SCAN+rVV10 relaxation, 3 runs (50 atoms): from 24 s (18 k-points, 11 steps) to 29 s (16 k-points, 14 steps) on 16 vCPUs (AMD EPYC), summing to 79 s.", "r²SCAN+rVV10 single point with band energies, 2 runs (50 atoms, 24 k-points): 10 s (bands at 14 k-points) and 22 s (bands at 74 k-points) on 16 vCPUs (AMD EPYC).", "Together these used 39 vCPU-minutes."]}}